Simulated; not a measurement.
{"formula": "MgVRhIr", "space_group": "P4mm", "property": "magnetic ground state among collinear orders", "method": {"name": "r²SCAN", "program": "dft", "known_error": "On metals of V to Ni other than oxides and halides in our tests, it told rightly whether a magnet has a net moment or is an antiferromagnet in 82 of 96, made strong magnets' net moments 14% too large on average, and gave moments to 13 of 22 that have no magnetic order. Its competing phases and elements may have used any of our builds. Put on one zero, their energies agreed within 0.13 meV per atom in nine of ten, but about one magnetic run in fifty ended in another state."}, "notes": ["The moments are spins alone, and a site's is that within a sphere whose radius is about 0.4 of its atom's shortest bond.", "The values with spin–orbit coupling rest on a further run, with no atom moved and the spins started along c. All the others leave it out.", "The polarisation is averaged over about 0.1 eV.", "Moments that are too large can reverse the polarisation's sign, as they do in iron.", "In our tests r²SCAN made most magnetic metals' net moments too large, a few by over half. A weak moment can be several times too large, and even a large one may not be real."], "caution": "Some of these results are doubtful; see the notes after them.", "values": {"magnetic_order": "ferromagnetic", "kind_of_order_is_decided_in_this_method": false, "net_moment_μB_per_formula_unit": 0.85, "magnetisation_T": 0.17, "site_moments_μB": {"V": 0.78}, "spin_polarisation_at_fermi_level_percent": 34, "with_spin_orbit": {"sizes_of_spin_moments_μB": {"V": 0.78}, "net_spin_moment_μB_per_formula_unit": 0.85}, "without_it_on_the_same_k_points": {"sizes_of_spin_moments_μB": {"V": 0.78}, "net_spin_moment_μB_per_formula_unit": 0.85}, "list_of_orders": [{"order": "parallel spins", "energy_meV_per_magnetic_atom": 0}, {"order": "spins opposed in none of the V–V pairs at 2.93 Å, none at 4.14 Å and all at 6.66 Å", "energy_meV_per_magnetic_atom": 7.2}, {"order": "spins opposed in 1/4 of the V–V pairs at 2.93 Å, half at 4.14 Å and all at 6.66 Å", "energy_meV_per_magnetic_atom": 26}, {"order": "spins opposed in half of the V–V pairs at 2.93 Å, half at 4.14 Å and none at 6.66 Å", "energy_meV_per_magnetic_atom": 41}]}, "structure": {"cell": {"a": 2.915, "c": 6.735}, "sites": [["Mg", "1a", 0, 0, 0], ["V", "1a", 0, 0, 0.4986], ["Rh", "1b", 0.5, 0.5, 0.2663], ["Ir", "1b", 0.5, 0.5, 0.7283]], "relaxed_in": "r²SCAN", "starting_structure": "a calculated one from the Alexandria database"}, "ground_state": {"method": "r²SCAN", "program": "dft", "energy_above_hull_meV_per_atom": 35}, "notes_on_the_results": {"notes": ["By their coarse meshes of k-points, the list's energies can be several meV off.", "The magnetic order is undecided, since the lowest states are too close to rank with confidence. One of them has a net moment of 0.1 μB per formula unit, and the values are for another.", "This is the lowest state found from nine collinear starts. The list's distances and energies, per V, are from rougher runs with fewer k-points, on the structure relaxed from parallel spins. With the two compared states relaxed and with the full k-points, the best other state lies 2.1 meV per V higher. The list leaves out further states, from +45 up."]}}